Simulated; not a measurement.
{"formula": "BaTe", "space_group": "Pm-3m", "property": "refractive index and optical absorption", "method": {"name": "r²SCAN+rVV10 by independent particles, moved to HSE06's gap, without excitons, local fields, phonons or spin–orbit coupling", "program": "dft", "known_error": "In our tests on 54 crystals with direct gaps over 1.2 eV, it missed the refractive index measured below the gap by 3% on average, while Abbe numbers were about a quarter too high, and absorption near the edge was often only half the measured."}, "notes": ["If p, d or f levels of Te form a band edge, spin–orbit coupling mixes them, which can brighten a weak or forbidden transition, though not one that parity forbids.", "The onsets share the error of HSE06's gap. In our tests on 150 semiconductors to which it gave 1 to 4 eV, HSE06 missed the measured gap by 0.3 eV on average, and was up to about 1 eV too narrow in ionic ones.", "The remaining notes are on the crystal's structure and ground state.", "A real form can lie above another if it is made at high pressure or temperature. DFT can also misrank two forms, as r²SCAN puts rutile above anatase, and hcp Co above bcc.", "Without spin–orbit coupling, a narrow gap in r²SCAN+rVV10 of a compound of Sb, Te, Hg or Tl can be too wide as well as too narrow."], "caution": "Some of these results are doubtful; see the notes after them.", "structure": {"cell": {"a": 4.211}, "sites": [["Ba", "1a", 0, 0, 0], ["Te", "1b", 0.5, 0.5, 0.5]], "relaxed_in": "r²SCAN+rVV10", "starting_structure": "a calculated one from the Materials Project"}, "values": {"refractive_index_at_long_wavelengths": 2.67, "electronic_permittivity": 7.14, "refractive_index_at_589_nm": 3.01, "abbe_number": null, "onset_of_direct_absorption_at_1_per_μm_eV": 1.74, "onset_above_band_gap_eV": 0.29, "onset_of_direct_absorption_at_10_per_μm_eV": 2.18, "direct_absorption_at_589_nm_per_μm": 9.1, "efficiency_of_an_ideal_solar_cell_0.5_μm_thick_by_direct_absorption_percent": 22.6}, "measured": ["Measured on BaTe (rock-salt, Fm-3m): electronic permittivity 5.66.", "Measured on BaTe (cubic, Fm-3m): refractive index 2.44 (at 589 nm, 298 K).", "Measured on BaTe (Fm-3m): refractive index 2.44 (at 589 nm).", "Measured on BaTe (Fm-3m): refractive index 2.52 (at 535 nm)."], "ground_state": {"method": "r²SCAN+rVV10", "program": "dft", "energy_above_hull_meV_per_atom": 140, "magnetic_order": "none"}, "notes_on_the_results": {"notes": ["Every transition is moved up by 0.28 eV, which makes the least direct gap 1.71 eV, as in HSE06. The band gap in HSE06 is 1.45 eV, and without phonons nothing is absorbed between the two.", "The transition across r²SCAN+rVV10's least direct gap, at M, is forbidden or nearly so: its Kane energy 2|p|²/m is under 0.01 eV. The first transition at that point whose mean Kane energy is 1 eV or more lies 1.73 eV higher.", "Up to 9 eV, the mean ε₂, smoothed, has peaks of 2.8 at 2.5 eV and 14 at 4.7 eV.", "Light of 589 nm lies above the direct gap, so the index there is the real part of a complex one, which we haven't tested and which can change fast with the wavelength. The index doesn't rise from 656 nm to 486, where it is 3.11 and 2.87, so it has no Abbe number.", "Sunlight (AM1.5G) offers 30.8 mA/cm² above the band gap of 1.45 eV, of which a film 500 nm thick on a mirror, with no reflection at its front, absorbs 21.5 by direct transitions. With only the radiative loss of a perfect absorber with that gap, a film's efficiency would be 22.6%.", "Spin–orbit coupling, which is left out, narrows the least direct gap by 0.18 eV, and may move the onsets by as much. The absorption at 589 nm could then be much stronger.", "The remaining notes are on the crystal's structure and ground state.", "The crystal lies 140 meV per atom above another structure of this formula, a measured one (COD 9008602) in space group Fm-3m."]}, "run_times": {"this_property": ["HSE06 single point (2 atoms, 256 k-points): 12 s on 16 vCPUs (AMD EPYC).", "r²SCAN+rVV10 single point with independent-particle optics, 2 runs (2 atoms, 256 k-points): 5 s (1 k-point for the optics, 10 empty bands) and 14 s (19 empty bands) on 4 vCPUs (AMD EPYC).", "Together these used 4.5 vCPU-minutes."]}}